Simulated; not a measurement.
{"formula": "Hf2N2Se", "space_group": "P6_3/mmc", "property": "point defect", "of": {"defect": "Tb on Hf's site"}, "method": {"name": "HSE06 supercell at one k-point, with the atoms held where r²SCAN left them after a search in PBEsol, and corrected for its size, with the 4f electrons of Tb held in the core, as many as Tb³⁺ has", "program": "VASP 6.6.1, with our DFT code for the band gap and the permittivities, and pydefect 0.10.1 for the correction", "known_error": "This sort of defect wasn't checked systematically, but donors' levels deeper than 0.1 eV were 0.3 eV from measured ones on average, and anion vacancies' 0.5 eV; any level at which the 4f shell of Tb gains or loses an electron is missing, and so is any charge that needs one."}, "notes": ["Charges from +1 to −1 were calculated, in a supercell of 70 atoms whose images lie 9.6 Å apart. There, at one mean-value k-point, away from Γ, VASP relaxed nine defect structures with PBEsol, and then, with r²SCAN, the best at each charge that the defect held. A relaxation stops, often at its first step in the second functional, once it is predicted to gain under 4 meV more in the first or 8 meV in the second, and that gain is counted. One that runs out of steps may have up to 50 meV left. The size correction (after Kumagai and Oba) uses a static permittivity of 18 to 28 by axis.", "The 4f electrons of Tb are held in the core, so any band edge, level or trapping that they would bring is left out.", "Only the nearest neighbours are listed, so longer bonds may be left out.", "A shallow level's depth isn't the hybrid's own, since the model takes its mass and permittivity from the study in r²SCAN."], "caution": "Some of these results are doubtful; see the notes after them.", "structure": {"cell": {"a": 3.616, "c": 13.185}, "sites": [["Hf", "4f", "1/3", "2/3", 0.0981], ["N", "4f", "1/3", "2/3", 0.5659], ["Se", "2b", 0, 0, 0.25]], "relaxed_in": "r²SCAN", "starting_structure": "a calculated one from the Open Quantum Materials Database"}, "values": {"host_band_gap_eV": 1.47, "stable_charges": [0, -1], "transition_levels": [{"charges": "0/-1", "above_valence_band_eV": 0.01, "below_conduction_band_eV": 1.46, "kind": "shallow acceptor"}]}, "ground_state": {"method": "r²SCAN", "program": "our DFT code", "energy_above_hull_meV_per_atom": 0, "magnetic_order": "none"}, "notes_on_the_results": {"notes": ["VASP then ran HSE06 on two of the defect's structures and on the perfect cell, with the atoms held. Those are the states that were stable in r²SCAN or might become so, and the hybrid hasn't tested any other charge. The valence-band top is the perfect cell's highest level, moved by r²SCAN's step from its k-point to the true top, and the gap of 1.5 eV is HSE06's by our DFT code. These values leave out spin–orbit coupling, which narrows the ground state's gap by 0.04 eV.", "As the Fermi level rises through the gap, the defect's charge goes from 0 to −1. (0/−1) is shallow: no deeper state of its hole was found, and a hydrogen-like model with a calculated band mass of 0.44 free-electron masses binds it by roughly 0.014 eV. No positive state was found to be stable in the gap.", "Counting from the valence-band top, the study from r²SCAN's energies, in the same gap, has (0/−1) shallow, about 0.014 eV from the valence-band top by a hydrogen-like model.", "At a charge of −1, it has 4 N at 2.30 to 2.34 Å and 3 Se at 2.89 Å, where Hf had 4 N at 2.13 to 2.16 Å and 3 Se at 2.89 Å.", "In HSE06 some of the charge is in a band at a charge of 0, so that state is left out.", "These further numbers aren't settled. A state at a charge of 0 isn't counted, since some of the charge is in a band. If it is counted, then by HSE06's own states, at 0 and −1, (0/−1) lies 0.17 eV inside the valence band. The energy of so spread a hole depends on the cell. At its one k-point, the perfect crystal's highest filled level lies 0.39 eV below the valence-band top, and the hole gains up to 0.13 eV by exchange with itself.", "The remaining notes are on the crystal's structure and ground state.", "An estimate puts this formula's other structure higher. It rests on a stored DFT result in VASP's r²SCAN+rVV10, shifted by a fit to the scale of our DFT code's r²SCAN. Only the shift depends on a structure that a learned potential relaxed.", "At its size, the gap in r²SCAN is typically 20 to 40% too narrow, by our tests, and can be under half the real one."]}, "run_times": {"this_property": ["Our DFT code, r²SCAN single point (10 atoms, 98 k-points): 5 s on 4 vCPUs (AMD EPYC).", "Our DFT code, HSE06 single point with band energies (10 atoms, 128 k-points, bands at 1 k-point): 47 s on 16 vCPUs (AMD EPYC).", "Our DFT code, r²SCAN single point with band energies (10 atoms, 192 k-points, bands at 4 k-points): 5 s on 4 vCPUs (AMD EPYC).", "Our DFT code, r²SCAN DFPT Γ-point phonons, permittivity and Born charges with their ground state (10 atoms, 128 k-points, further k-points of its own for the field's response): 25 s on 16 vCPUs (AMD EPYC).", "pydefect, finite-size charge corrections, 10 runs: 2 to 4 s each on 4 vCPUs, summing to 24 s.", "Its runs, timed or not, include those on the perfect crystal, and the semilocal search for the defect's structures."]}}